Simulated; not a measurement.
{"formula": "Zr3Fe2In3", "space_group": "P-62m", "property": "orbital make-up of the electronic states", "method": {"name": "r²SCAN, with Löwdin's projections of the states", "program": "our DFT code", "known_error": "In our tests on 61 crystals, our DFT code and VASP agreed within 0.05 eV on a centre and 1 point on a share nine times in ten, but another choice of orbitals often changes a share by 10 to 60% of itself, and typically moves a centre by 0.1 eV, or by 0.3 for an early metal's d and 0.7 for a metal's p."}, "notes": ["Our DFT code projects the states on free atoms' orbitals, made orthogonal by Löwdin's method, and our own script averages over energy, so counts and shares are approximate.", "A shell's centre is the mean energy of the middle 80% of its filled states, over all its element's atoms, and its marks are the means around their 10% and 90% points. Its count includes its share of the bonds, so a formally empty shell has one too.", "Energies are from the Fermi level, and states are counted down to −12 eV, or −17 for Zr 4d, In 5s and In 5p. A shell may have gaps between its marks, so its centre is a mean and needn't be a level. Weight in a distant band can pull a mark far out, and the centre too.", "Densities of states are of both spins, and are converged to about 5%, except beside narrow peaks and in dips. Those at the Fermi level are averaged over about 0.1 eV, so beside a steep edge they take in its tail.", "The rest of the states lies in shells that aren't named, such as most elements' outer s, or in no orbital, as between the atoms. Most metals' empty p shells aren't projected on, so their neighbours' counts and shares take in part of that weight.", "These states are calculated without spin–orbit coupling, which would split In 5p.", "The remaining notes are on the crystal's structure and ground state.", "r²SCAN puts the magnetic metals Cr, Fe and Co too low in energy beside many of their compounds, so one that has been made can seem unstable, most of all where that element is among its competing phases.", "r²SCAN can give a metal moments that are too large, or that the real one lacks, and can choose the wrong order."], "values": {"filled_shells": {"Zr 4d": {"electrons_per_atom": 3.2, "centre_eV": -1.96, "lower_mark_eV": -4.6, "upper_mark_eV": -0.4}, "Fe 3d": {"electrons_per_atom": 6.7, "centre_eV": -2.26, "lower_mark_eV": -3.4, "upper_mark_eV": -0.6}, "In 5s": {"electrons_per_atom": 1.1, "centre_eV": -6.19, "lower_mark_eV": -8.4, "upper_mark_eV": -2.8}, "In 5p": {"electrons_per_atom": 2.3, "centre_eV": -2.83, "lower_mark_eV": -6.4, "upper_mark_eV": -0.7}}, "states_at_the_fermi_level_per_eV_per_atom": 0.4, "mean_states_per_eV_per_atom_in_ranges_from_the_fermi_level": {"−1.5 to 0 eV": 0.84, "−0.3 to 0 eV": 0.66, "0 to 0.3 eV": 0.59, "0 to 1.5 eV": 0.6}, "shares_at_the_fermi_level_percent": {"Zr 4d": 44, "Fe 3d": 29, "In 5p": 16, "In 5s": 2, "the rest": 10}, "states_at_the_fermi_level_per_eV_per_atom_of_its_element": {"Zr 4d": 0.47, "Fe 3d": 0.46, "In 5s": 0.022, "In 5p": 0.18}}, "structure": {"cell": {"a": 7.319, "c": 3.378}, "sites": [["Zr", "3f", 0.4232, 0, 0], ["Fe", "2d", "1/3", "2/3", 0.5], ["In", "3g", 0.7644, 0, 0.5]], "relaxed_in": "r²SCAN", "starting_structure": "a calculated one from the Alexandria database"}, "ground_state": {"method": "r²SCAN", "program": "our DFT code", "energy_above_hull_meV_per_atom": 91, "magnetic_order": "ferromagnetic"}, "notes_on_the_results": {"notes": ["Within 1.5 eV of the Fermi level the density of states, per eV and atom and averaged over about 0.1 eV, is highest (1.03) at −0.95 eV. Within 1.5 eV of the Fermi level it is lowest (0.21) at +1.00 eV."]}, "run_times": {"this_property": ["Our DFT code, r²SCAN single point with density of states (8 atoms, 396 k-points, 2,299-point k-mesh for the density of states, spin-polarised): 1.7 min on 16 vCPUs (Intel Xeon)."]}}